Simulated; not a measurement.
{"formula": "Mg3WO6", "space_group": "P2_1/c", "property": "electronic permittivity and Born charges", "method": {"name": "HSE06 perturbation theory, with the ions held, on the structure from r²SCAN", "program": "dft", "known_error": "In our tests of HSE06 on 19 crystals without moments, the electronic permittivity was typically 2% from the measured one, and at worst 35% too low."}, "notes": ["Those differ slightly, which adds to the error of any difference between the runs, and can by itself fail a check.", "The indices and the reflectance, at normal incidence, hold well below the gap and above the vibrations, and the polarisability is by Clausius and Mossotti's relation. A single permittivity is a mean over directions, and the single index and the reflectance follow from the mean electronic permittivity. The principal indices are listed lowest first, and the birefringence is their spread.", "Tensors have x along a and y in the plane of a and b, and a Born tensor is that of the atom at its site's listed position, with a row for each direction of the field. An element's sites are numbered in the structure's order.", "The values leave out spin–orbit coupling.", "The remaining notes are on the crystal's structure and ground state.", "In a wide-gap oxide of Ti, V, Nb, Ta, Mo or W, the gap in r²SCAN is typically 0 to 15% below the measured edge of absorption, by our tests."], "caution": "Some of these results are doubtful; see the notes after them.", "values": {"electronic_permittivity": 3.91, "refractive_index": 1.98, "principal_refractive_indices": [1.96, 1.972, 2.004], "birefringence": 0.044, "reflectance_below_the_gap": 0.108, "electronic_polarisability_Å3_per_formula_unit": 12.0, "electronic_permittivity_tensor": [[3.95, 0, 0.08], [0, 3.89, 0], [0.08, 0, 3.91]], "born_charges_e": [{"site": "Mg1", "mean": 2.55, "tensor": [[2.51, 0.33, -0.39], [-0.35, 2.64, 0.03], [0.42, 0.22, 2.49]]}, {"site": "Mg2", "mean": 2.22, "tensor": [[2.26, 0.04, 0.17], [0.21, 2.14, 0.03], [-0.11, 0.32, 2.26]]}, {"site": "W", "mean": 7.09, "tensor": [[7.3, 0.31, 0.34], [-0.05, 7.04, -0.04], [0.06, 0.22, 6.94]]}, {"site": "O1", "mean": -2.35, "tensor": [[-3.25, 0.8, -0.37], [0.99, -2.1, 0.37], [-0.37, 0.16, -1.71]]}, {"site": "O2", "mean": -2.38, "tensor": [[-2.04, -0.82, -0.42], [-0.89, -3.21, -0.76], [-0.43, -0.7, -1.89]]}, {"site": "O3", "mean": -2.31, "tensor": [[-1.87, -0.14, 0.64], [0.04, -1.68, 0.49], [0.67, 0.47, -3.39]]}]}, "structure": {"cell": {"a": 5.095, "b": 5.3, "c": 9.093, "beta": 123.81}, "sites": [["Mg", "2a", 0, 0, 0], ["Mg", "4e", 0.2287, 0.0527, 0.7363], ["W", "2d", 0.5, 0, 0.5], ["O", "4e", 0.1316, 0.1764, 0.4456], ["O", "4e", 0.2507, 0.6978, 0.4172], ["O", "4e", 0.3925, 0.074, 0.2636]], "relaxed_in": "r²SCAN", "starting_structure": "a calculated one from the Materials Project"}, "ground_state": {"method": "r²SCAN", "program": "dft", "energy_above_hull_meV_per_atom": 62, "magnetic_order": "none"}, "notes_on_the_results": {"notes": ["The field's k-mesh was a little too coarse. So HSE06's response is corrected by two thirds of the change that r²SCAN shows from that mesh to a converged one, since HSE06's electronic permittivity changed by about that share in our tests. Uncorrected, the mean electronic permittivity is 3.90.", "The structure's stability wasn't tested in HSE06. In r²SCAN a vibration at Γ is imaginary, at 64i cm⁻¹.", "The remaining notes are on the crystal's structure and ground state.", "Another structure of this formula, one from Alexandria in space group R-3, lies 29 meV per atom below the crystal."]}, "run_times": {"this_property": ["HSE06 single point (20 atoms, 18 k-points): 19 s on 16 vCPUs (AMD EPYC).", "HSE06 DFPT permittivity and Born charges with their ground state (20 atoms, 18 k-points): 13 min on 16 vCPUs (Intel Xeon).", "r²SCAN DFPT permittivity and Born charges with their ground state (20 atoms, 18 k-points): 33 s on 16 vCPUs (AMD EPYC).", "r²SCAN DFPT permittivity and Born charges with their ground state (20 atoms, 54 k-points, further k-points of its own for the field's response): 38 s on 4 vCPUs (Intel Xeon 6975P-C).", "Together these used 3.8 vCPU-hours."]}}